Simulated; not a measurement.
{"formula": "K2HgZnF6", "space_group": "Fm-3m", "property": "spin–orbit splittings at the band edges", "method": {"name": "r²SCAN with spin–orbit coupling", "program": "dft", "known_error": "In our tests on 11 semiconductors with no atom heavier than tellurium, r²SCAN's split-off energies were typically 5% under the measured ones (in Carrier and Wei, arXiv:cond-mat/0403409), while its gaps are usually too narrow, and its spin splittings have had only one test against measurement (Sakano et al., arXiv:1205.3005)."}, "notes": ["The bands, and so the gap, were made self-consistent with spin–orbit coupling, with no atom moved.", "The crystal has an inversion, which with time reversal keeps every level twofold, so no band's spins are split.", "The remaining notes are on the crystal's structure and ground state.", "The gap of a halide in r²SCAN is typically 25 to 35% too narrow, by our tests."], "structure": {"cell": {"a": 8.548}, "sites": [["K", "8c", 0.25, 0.25, 0.25], ["Hg", "4a", 0, 0, 0], ["Zn", "4b", 0.5, 0.5, 0.5], ["F", "24e", 0.2654, 0, 0]], "relaxed_in": "r²SCAN", "starting_structure": "a calculated one from the Alexandria database"}, "values": {"r²SCAN_gap_without_the_coupling_eV": 2.26, "r²SCAN_gap_with_the_coupling_eV": 2.21, "valence_top_at": "Γ", "conduction_bottom_at": "Γ", "valence_spin_splitting_meV": 0, "valence_spin_splitting_coefficient_α_eV_Å": 0, "conduction_spin_splitting_meV": 0, "conduction_spin_splitting_coefficient_α_eV_Å": 0}, "ground_state": {"method": "r²SCAN", "program": "dft", "energy_above_hull_meV_per_atom": 25, "magnetic_order": "none"}, "notes_on_the_results": {"notes": ["Without the coupling, neither edge is a threefold level that lies clear of the other bands, so no split-off energy is given."]}, "run_times": {"this_property": ["r²SCAN+SOC single point with band energies (10 atoms, 4×4×4 k-mesh, with a search for the band edges over many further k-points): 3 s on 16 vCPUs (AMD EPYC)."]}}